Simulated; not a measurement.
{"formula": "SrZnSi", "space_group": "C2/m", "property": "band gap", "method": {"name": "HSE06, without phonons or spin–orbit coupling", "program": "dft", "known_error": "In our tests HSE06 closed several narrow gaps, of up to 0.3 eV, and an optical one of 0.75 eV. A zero can also be false where the real crystal has a lower symmetry."}, "caution": "The crystal's structure or ground state is in some doubt; see the notes after the results.", "values": {"band_gap_eV": 0.0}, "structure": {"cell": {"a": 10.852, "b": 4.568, "c": 7.611, "beta": 135.62}, "sites": [["Sr", "4i", 0.0486, 0, 0.2955], ["Zn", "4i", 0.3327, 0, 0.9059], ["Si", "4i", 0.3479, 0, 0.2891]], "relaxed_in": "r²SCAN", "starting_structure": "a guess, made by putting other elements into a known structure and scaling its cell"}, "ground_state": {"method": "r²SCAN", "program": "dft", "energy_above_hull_meV_per_atom": 134, "band_gap_eV": 0.0, "magnetic_order": "none"}, "notes_on_the_results": {"notes": ["The remaining notes are on the crystal's structure and ground state.", "The crystal lies 134 meV per atom above another structure of this formula, one from the Materials Project in space group P6_3/mmc."]}, "run_times": {"this_property": ["HSE06 single point with band energies (6 atoms, 135 k-points, bands at 8 k-points): 27 s on 16 vCPUs (Intel Xeon)."]}}